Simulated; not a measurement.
{"formula": "Rb2PaSnSe4", "space_group": "P2/m", "property": "Mössbauer parameters", "of": {"nucleus": "119Sn"}, "method": {"name": "r²SCAN+rVV10", "program": "dft", "known_error": "In our tests its isomer shifts missed 27 measured ones by 0.12 mm/s on average, and its splittings were typically a quarter off, and too large for tin(II)."}, "notes": ["The parameters are for atoms at rest. Velocities are for the γ ray of 23.87 keV. The splitting has the sign of eQVzz, for the excited level's tabulated quadrupole moment Q of −132 mb (Stone, IAEA, INDC(NDS)-0833, 2021).", "The hyperfine field rests on the calculated magnetic order, leaves out its orbital and dipolar parts, and isn't given as a value. At Sb in Pd₂MnSb it was 15% too large (Phys. Rev. C 13, OSTI 7362589).", "The isomer shift is against CaSnO₃ or SnO₂, from the density at the nucleus by a straight line that is fitted to the measured shifts of 27 sites. How well it ranks similar crystals hasn't been tested.", "Spin–orbit coupling is left out, which can move the gradients at and beside Pa and Sn. In our tests it moved some heavy elements' by next to nothing, and Bi's in Bi₂Se₃ by over half.", "The gradients are those of the magnetic state, whose order, uneven filling of the orbitals or slight distortion can give a site a gradient or an asymmetry that the structure's symmetry forbids.", "The remaining notes are on the crystal's structure and ground state.", "Few compounds of Pa have been made, so a missing competing phase is likelier than usual.", "A partly filled 5f shell has several states in r²SCAN, and a calculation can end in one that is up to 0.1 eV per atom above the lowest, with another gap and another ranking of the magnetic orders.", "r²SCAN puts the filled 5f levels of protactinium too high and the empty ones too low, so the real gap may be much wider than r²SCAN's.", "r²SCAN+rVV10 can choose the wrong magnetic order, or give one to a crystal that really has none."], "caution": "The crystal's structure or ground state is in some doubt; see the notes after the results.", "structure": {"cell": {"a": 7.608, "b": 4.272, "c": 8.164, "beta": 106.82}, "sites": [["Rb", "1a", 0, 0, 0], ["Rb", "1e", 0.5, 0.5, 0], ["Pa", "1f", 0, 0.5, 0.5], ["Sn", "1g", 0.5, 0, 0.5], ["Se", "2m", 0.2243, 0, 0.6998], ["Se", "2n", 0.2489, 0.5, 0.3006]], "relaxed_in": "r²SCAN+rVV10", "starting_structure": "a calculated one from the Alexandria database"}, "values": {"sites": {"Sn": {"isomer_shift_mm_per_s": 3.88, "quadrupole_splitting_mm_per_s": -0.17, "Vzz_1e21_V_per_m2": 2.11, "asymmetry": 0.06, "Vzz_axis": "at 13° to its shortest bond (to Se)", "contact_hyperfine_field_T": null}}}, "ground_state": {"method": "r²SCAN+rVV10", "program": "dft", "energy_above_hull_meV_per_atom": 30, "magnetic_order": "ferromagnetic", "kind_of_order_is_decided_in_this_method": false}, "notes_on_the_results": {"notes": ["At Sn the calculation gives a contact hyperfine field of −8.6 T, counted as positive along the crystal's net spin moment.", "By Löwdin's projections, Sn's valence shell holds 1.92 s and 1.66 p electrons, of which the p orbital along the axis of Vzz holds 0.53 electrons, and the two across it 0.56 each on average. These counts move charge from anions to cations, so they compare only between sites with like neighbours, and to about 0.03 electron. In our tests an imbalance of under 0.2 electron followed the gradient poorly. In a few test crystals an s electron was worth about +3.6 mm/s of shift, and a p electron −0.4.", "The remaining notes are on the crystal's structure and ground state.", "The ground state's moments on protactinium are the spins alone, without the orbital moments that spin–orbit coupling brings. The real moments on protactinium, and their order, may be quite different, or they may vanish.", "The magnetic order is undecided, since the lowest states are too close to rank with confidence."]}, "run_times": {"this_property": ["r²SCAN+rVV10 single point with electric field gradients (8 atoms, 144 k-points, spin-polarised): 48 s on 16 vCPUs (Intel Xeon).", "r²SCAN+rVV10 single point (8 atoms, 144 k-points, spin-polarised): 54 s on 16 vCPUs (Intel Xeon).", "Together these used 27 vCPU-minutes."]}}